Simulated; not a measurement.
{"formula": "VNi7", "space_group": "Fm-3m", "property": "magnetocrystalline anisotropy and orbital moments", "method": {"name": "r²SCAN with spin–orbit coupling, by second variation with a local stand-in for r²SCAN's exchange–correlation kernel in the spins' response", "program": "dft", "known_error": "We haven't tested its orbital moments against measurements."}, "notes": ["Orbital moments are means over a site's atoms, within atomic spheres, in second variation, and positive where parallel to the atom's spin.", "The finest k-mesh has 432 points, with 59 empty bands and a smearing of 0.1 eV.", "The remaining notes are on the crystal's structure and ground state.", "r²SCAN can give a metal moments that are too large, or that the real one lacks, and can choose the wrong order."], "structure": {"cell": {"a": 7}, "sites": [["V", "4a", 0, 0, 0], ["Ni", "4b", 0.5, 0.5, 0.5], ["Ni", "24d", 0, 0.25, 0.25]], "relaxed_in": "r²SCAN", "starting_structure": "a calculated one from the Alexandria database"}, "values": {"anisotropy_constant_MJ_per_m3": null, "spin_magnetisation_T": 0.32, "orbital_moments_μB": {"spins along a": {"V": -0.012, "Ni1": 0.076, "Ni2": 0.021}}}, "ground_state": {"method": "r²SCAN", "program": "dft", "energy_above_hull_meV_per_atom": 65, "magnetic_order": "ferrimagnetic"}, "notes_on_the_results": {"notes": ["In the calculated order, spins are opposed in all of the Ni1–V pairs at 3.50 Å and in none of the Ni1–Ni1 pairs at 4.95 Å. An element's sites are numbered as they come in the structure. The real crystal's pattern can be another.", "Spin–orbit coupling is added to the collinear state by second variation. In r²SCAN the spin moments within atomic spheres are V −0.57, Ni1 0.98, Ni2 0.38 μB.", "The crystal and its order are cubic, so to second order in the coupling no direction is favoured. The fourth-order constant that is left isn't calculated. In a metal it is usually some hundredths of a MJ/m³, but can be much more where an atom has a large orbital moment."]}, "run_times": {"this_property": ["r²SCAN single point with force-theorem magnetic anisotropy (8 atoms, 432 k-points, spin-polarised): 63 s on 4 vCPUs (Intel Xeon)."]}}